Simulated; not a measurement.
{"formula": "BaGeN2", "space_group": "I-42d", "property": "relaxed structure and formation energy", "method": {"name": "r²SCAN", "program": "dft", "known_error": "On compounds other than oxides and halides in our tests, it missed measured formation enthalpies by 0.06 eV per atom and volumes by 1.6% on average. Its competing phases and elements may have used any of our builds. Put on one zero, their energies agreed within 0.13 meV per atom in nine of ten, but about one magnetic run in fifty ended in another state."}, "notes": ["A learned potential took the relaxation's first steps, and DFT finished it. No distortion of lower symmetry was looked for, except any that an order of spins or orbitals brings, so the crystal may be unstable against one.", "The hull is built from a list of measured and predicted phases of these elements, in the same method. Most of those were relaxed by a learned potential and then loosely by DFT, which in a few left the potential's cell as it was.", "The formation energy is relative to bcc Ba, diamond Ge and N₂ molecules.", "The gap in r²SCAN is typically 20 to 30% too narrow, by our tests."], "structure": {"cell": {"a": 5.818, "c": 7.453}, "sites": [["Ba", "4a", 0, 0, 0], ["Ge", "4b", 0, 0, 0.5], ["N", "8d", 0.3721, 0.25, 0.125]], "relaxed_in": "r²SCAN", "before_relaxation": {"source": "a calculated one from the Alexandria database", "space_group": "I-42d", "cell": {"a": 5.888, "c": 7.537}, "sites": [["Ba", "4a", 0, 0, 0], ["Ge", "4b", 0, 0, 0.5], ["N", "8d", 0.3709, 0.25, 0.125]]}}, "values": {"formation_energy_eV_per_atom": -0.627, "energy_above_hull_meV_per_atom": 60, "cohesive_energy_eV_per_atom": 4.5, "band_gap_eV": 2.94, "gap_is_direct": false, "least_direct_gap_eV": 3.24, "density_g_per_cm3": 6.26, "volume_Å3_per_atom": 15.77, "magnetic_order": "none", "dimensions_of_bonding": 3, "is_polar": false, "nearest_neighbours_Å": {"Ge–N": 1.88, "Ba–N": 2.77}, "neighbours": {"Ba": "8 N (4 at 2.77 and 4 at 3.24 Å)", "Ge": "4 N at 1.88 Å [GeN₄ tetrahedron, angles 104 to 121°]", "N": "2 Ge at 1.88 Å (133° apart) and 4 Ba (2 at 2.77 and 2 at 3.24 Å)"}, "shortest_distances_of_other_pairs_Å": {"Ba–Ba": 3.45, "Ba–Ge": 3.45, "Ge–Ge": 3.45}, "lowest_mixture_of_other_formulas": [{"formula": "Ba2Ge5N8", "space_group": "Pmn2_1", "share_of_atoms": 0.536, "formation_energy_eV_per_atom": -0.498, "structure_is_by_analogy": true}, {"formula": "Ba3Ge2N2", "space_group": "P2_1/m", "share_of_atoms": 0.25, "formation_energy_eV_per_atom": -0.759, "structure_is_from": "the Materials Project"}, {"formula": "BaN2", "space_group": "C2/c", "share_of_atoms": 0.214, "formation_energy_eV_per_atom": -0.68, "structure_is_from": "the Materials Project"}], "energy_above_that_mixture_meV_per_atom": -25}, "notes_on_the_results": {"notes": ["Through its 8 N, Ba shares faces with 4 Ba, edges with 6 Ge, and corners with 12 Ba and 4 Ge. Through its 4 N, Ge shares edges with 6 Ba, and corners with 4 Ba and 4 Ge (Ge–N–Ge 133°).", "The crystal lies 60 meV per atom above another structure of this formula, one built by analogy with a form of BaSiN₂, in space group Cmce. That structure has a formation energy of −0.687 eV per atom and 16.6 Å³ per atom, and is listed with 16 atoms in its primitive cell. On its own mesh of k-points, that structure's gap is 2.7 eV in r²SCAN.", "The relaxed crystal is itself among the listed phases, one built by analogy with a form of CaGeN₂.", "No moments survive from a start with parallel spins.", "The band gap is indirect, from a point near k = (0.17, 0.17, 0) to a point near k = (0.47, 0.42, 0.5). The least direct gap lies at Γ. Here k is in the reciprocal axes of the conventional cell."]}, "run_times": {"relaxation_and_ground_state": ["The learned potential PET-MAD, first guess at the structure, which DFT may not use (8 atoms): 11 s on 4 vCPUs (AMD EPYC).", "r²SCAN single point, 2 runs (8 atoms): 7 s (75 k-points, spin-polarised) and 9 s (7×7×7 k-mesh) on 4 vCPUs (AMD EPYC).", "r²SCAN relaxation (8 atoms, 75 k-points, 5 steps): 9 s on 4 vCPUs (Intel Xeon).", "r²SCAN single point with band energies, 2 runs (8 atoms, 75 k-points): 7 s (bands at 24 k-points) and 10 s (bands at 63 k-points) on 4 vCPUs (AMD EPYC).", "Together these used 3.5 vCPU-minutes."]}}